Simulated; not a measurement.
{"formula": "Fr2CuAsI6", "space_group": "Fm-3m", "property": "band gap", "method": {"name": "HSE06, without phonons or spin–orbit coupling, but for the values that name the coupling", "program": "dft", "known_error": "In our tests on 80 compounds of Cu or Ag, HSE06 missed the measured gap by 0.35 eV on average, and was usually too narrow."}, "notes": ["The change that spin–orbit coupling makes to the gap is from HSE06 made self-consistent with it.", "The remaining notes are on the crystal's structure and ground state.", "Nearly all the compounds of Fr from which the hull is built are copies of like elements' compounds, so a missing competing phase is likelier than usual.", "r²SCAN binds monovalent Cu in halides too weakly against divalent Cu and the metal, by 0.3 to 0.5 eV for each Cu atom in our tests against measurement. So it makes the real CuCl, CuBr and CuI unstable, and halides with less Cu too stable.", "r²SCAN+rVV10 puts Cu's and Ag's filled d levels too high, so such a compound's gap is typically 1 to 2 eV too narrow, and can close."], "values": {"band_gap_eV": 0.52, "gap_type": "indirect", "valence_top_at": "X", "conduction_bottom_at": "L", "least_direct_gap_eV": 1.47, "least_direct_gap_at": "L", "band_gap_with_spin_orbit_eV": 0.45, "least_direct_gap_with_spin_orbit_eV": 1.17}, "structure": {"cell": {"a": 11.454}, "sites": [["Fr", "8c", 0.25, 0.25, 0.25], ["Cu", "4a", 0, 0, 0], ["As", "4b", 0.5, 0.5, 0.5], ["I", "24e", 0.2472, 0, 0]], "relaxed_in": "r²SCAN+rVV10", "starting_structure": "a guess, made by putting other elements into a known structure and scaling its cell"}, "ground_state": {"method": "r²SCAN+rVV10", "program": "dft", "energy_above_hull_meV_per_atom": 51, "band_gap_eV": 0.0, "band_gap_with_spin_orbit_eV": 0.0, "magnetic_order": "none"}, "notes_on_the_results": {"notes": ["The structure was relaxed as a metal's, since r²SCAN+rVV10 leaves it no gap."]}, "run_times": {"this_property": ["HSE06 single point with band energies (10 atoms, 3×3×3 k-mesh, bands at 3 k-points): 50 s on 32 vCPUs (Intel Xeon).", "HSE06 single point (10 atoms, 3×3×3 k-mesh): 12 s on 16 vCPUs (Intel Xeon).", "HSE06+SOC single point with band energies (10 atoms, 3×3×3 k-mesh, bands at 2 k-points): 12 min on 32 vCPUs (Intel Xeon).", "Together these used 6.8 vCPU-hours."]}}